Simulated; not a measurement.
{"formula": "Ce2Pt4BeSi3", "space_group": "P-4m2", "property": "electric field gradients and quadrupole couplings", "method": {"name": "r²SCAN", "program": "dft", "known_error": "These runs use the DFT code's usual PAW data, as the ground state did."}, "notes": ["The gradients are for atoms at rest. Vzz is the tensor's principal value of largest size. A coupling is the size of eQVzz/h, for the isotope's tabulated quadrupole moment Q (Stone, IAEA, INDC(NDS)-0833, 2021). A site's number counts its element's sites in the structure's order.", "Spin–orbit coupling is left out, which can move the gradients at and beside Ce and Pt. In our tests it moved some heavy elements' by next to nothing, and Bi's in Bi₂Se₃ by over half.", "The gradients are those of the magnetic state, whose order, uneven filling of the orbitals or slight distortion can give a site a gradient or an asymmetry that the structure's symmetry forbids. Where it makes a site's atoms differ, the largest is given. An NQR line leaves out the hyperfine field of that order, which would split it.", "The remaining notes are on the crystal's structure and ground state.", "r²SCAN leaves the 4f electron of trivalent Ce at the Fermi level, which can make an insulator a metal. A partly filled 4f shell has several states in r²SCAN, and a calculation can end in one that is up to 0.1 eV per atom above the lowest.", "r²SCAN can give a metal moments that are too large, or that the real one lacks, and can choose the wrong order."], "caution": "Some of these results are doubtful; see the notes after them.", "values": {"sites": {"Ce": {"Vzz_1e21_V_per_m2": null}, "Pt1": {"Vzz_1e21_V_per_m2": -7.76, "asymmetry": 0.02, "Vzz_axis": "along c"}, "Pt2": {"Vzz_1e21_V_per_m2": -6.86, "asymmetry": 0.04, "Vzz_axis": "along c"}, "Pt3": {"Vzz_1e21_V_per_m2": 20.1, "asymmetry": 0.68, "Vzz_axis": "at right angles to c"}, "Be": {"Vzz_1e21_V_per_m2": -0.01}, "Si1": {"Vzz_1e21_V_per_m2": -0.92, "asymmetry": 0.02}, "Si2": {"Vzz_1e21_V_per_m2": -0.7, "asymmetry": 0.3}}}, "structure": {"cell": {"a": 4.213, "c": 9.813}, "sites": [["Ce", "2g", 0, 0.5, 0.2597], ["Pt", "1a", 0, 0, 0], ["Pt", "1b", 0.5, 0.5, 0], ["Pt", "2g", 0, 0.5, 0.6215], ["Be", "1c", 0.5, 0.5, 0.5], ["Si", "1d", 0, 0, 0.5], ["Si", "2g", 0, 0.5, 0.8672]], "relaxed_in": "r²SCAN", "starting_structure": "a calculated one from the Alexandria database"}, "ground_state": {"method": "r²SCAN", "program": "dft", "energy_above_hull_meV_per_atom": 4, "magnetic_order": "antiferromagnetic"}, "notes_on_the_results": {"notes": ["In 10²¹ V/m², Vzz comes out as +3.72 (asymmetry 0.23) at Ce. That isn't given as a value, since the f shell may be partly filled, and this calculation can't be relied on for which of its orbitals are filled.", "By Löwdin's projections in the DFT code, Pt1's d orbitals hold 8.96 electrons, and dxy + dx²−y² − (dxz + dyz)/2 − dz² is −0.01, with z along the axis of Vzz; Pt2's d orbitals hold 8.95 electrons, and dxy + dx²−y² − (dxz + dyz)/2 − dz² is +0.01, with z along the axis of Vzz; Pt3's d orbitals hold 8.90 electrons, and dxy + dx²−y² − (dxz + dyz)/2 − dz² is −0.03, with z along the axis of Vzz. These counts move charge from anions to cations, so they compare only between sites with like neighbours, and to about 0.03 electron. A positive imbalance makes Vzz more positive, but uneven p orbitals, which aren't counted, often outweigh it.", "The gradient at Pt1, Pt2 and Pt3 is what is left of large parts that cancel.", "At Be, Si1 and Si2, a coarser mesh of k-points may change the gradient by up to a quarter, or by 0.04 × 10²¹ V/m² where it is small.", "We haven't compared a gradient at Pt1, Pt2 and Pt3 with measurement, so the known error doesn't cover it.", "At Be the asymmetry comes out as 0.54, and 9Be's coupling and highest NQR line as 0.0065 and 0.0034 MHz. Only Vzz is given as a value, and it shows only that the gradient is near zero, since in a metal so small a one may be mostly the k-mesh's noise."]}, "run_times": {"this_property": ["r²SCAN single point with electric field gradients (20 atoms, 576 k-points, spin-polarised): 11 min on 16 vCPUs (Intel Xeon).", "r²SCAN single point with electric field gradients on a coarser k-mesh as a check (20 atoms, 294 k-points, spin-polarised): 21 min on 4 vCPUs (Intel Xeon).", "r²SCAN single point (20 atoms, 288 k-points, spin-polarised): 7.1 min on 16 vCPUs (Intel Xeon).", "Together these used 6.1 vCPU-hours."]}}